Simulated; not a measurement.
{"formula": "Ca(BH4)2", "space_group": "I-42d", "property": "Bader charges", "method": {"name": "r²SCAN, with Bader's analysis of the density", "program": "our DFT code", "known_error": "In our tests on over 100 crystals, our DFT code's and VASP's mean charges of an element differed by 0.01 e in the median, and by about 0.3 e at most, in perchlorates, where our DFT code's match a calculation with all the electrons."}, "notes": ["A Bader charge is not an oxidation state: in a salt it's usually smaller, and in an alloy it also counts how the atoms share the space.", "Our own script averages the atoms' charges, and gives any maximum of the density on a bond between two like atoms of a non-metal or metalloid to those atoms.", "The remaining notes are on the crystal's structure and ground state.", "The gap in r²SCAN is typically 20 to 30% too narrow, by our tests."], "caution": "The crystal's structure or ground state is in some doubt; see the notes after the results.", "structure": {"cell": {"a": 5.861, "c": 12.893}, "sites": [["Ca", "4a", 0, 0, 0], ["B", "8c", 0, 0, 0.2245], ["H", "16e", 0.1014, 0.1383, 0.8287], ["H", "16e", 0.1096, 0.1264, 0.28]], "relaxed_in": "r²SCAN", "starting_structure": "a calculated one from the Materials Project"}, "values": {"mean_charges_e": {"Ca": 1.63, "B": 1.79, "H": -0.65}, "mean_basin_volumes_Å3": {"Ca": 13.6, "B": 4.1, "H": 10.0}}, "ground_state": {"method": "r²SCAN", "program": "our DFT code", "energy_above_hull_meV_per_atom": 27, "magnetic_order": "none"}, "notes_on_the_results": {"notes": ["The basins leave out 8% of the cell, where the density is under 0.001 electrons per bohr³.", "The remaining notes are on the crystal's structure and ground state.", "The crystal lies 27 meV per atom above another structure of this formula, one from the Materials Project in space group Fddd."]}, "run_times": {"this_property": ["Our DFT code, r²SCAN single point with Bader charges (22 atoms, 200 k-points): 23 s on 4 vCPUs (Intel Xeon)."]}}